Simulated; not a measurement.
{"formula": "Mn2(SO4)3", "space_group": "C2/c", "property": "barrier to an ion's migration", "of": {"ion": "O", "charge": -2, "mechanism": "vacancy", "path": "the easiest"}, "method": {"name": "a search for hops in the learned potential PET-OMat, which gave no path to be calculated in r²SCAN+U (U = 1.7 eV on Mn)", "program": "UPET 0.3.1 and ASE 3.30", "known_error": "For doubly charged ions in magnets we have compared only two barriers with measurements, and r²SCAN+U was within the measured range for Co in CoO, and 0.4 eV above it for Ni in NiO, where half of that came from a saddle that ended in a higher electronic state."}, "notes": ["Within one search, any second potential only recalculates the energies, with no atom moved, and its figures aren't given here.", "The remaining notes are on the crystal's structure and ground state.", "In our tests on oxides, the gap in r²SCAN with a U missed measured ones by 0.5 eV on average, and was about as often too wide as too narrow.", "r²SCAN+U can choose the wrong magnetic order, or give one to a crystal that really has none."], "caution": "The crystal's structure or ground state is in some doubt; see the notes after the results.", "values": {"barrier_eV": null}, "structure": {"cell": {"a": 13.095, "b": 8.308, "c": 9.038, "beta": 120.29}, "sites": [["Mn", "8f", 0.1183, 0.2501, 0.0386], ["S", "4e", 0, 0.0288, 0.25], ["S", "8f", 0.1455, 0.3933, 0.6616], ["O", "8f", 0.02, 0.367, 0.6191], ["O", "8f", 0.0573, 0.1248, 0.1782], ["O", "8f", 0.0936, 0.0747, 0.8853], ["O", "8f", 0.1712, 0.3277, 0.5393], ["O", "8f", 0.1689, 0.4292, 0.1915], ["O", "8f", 0.2175, 0.3244, 0.8399]], "relaxed_in": "r²SCAN+U (U = 1.7 eV on Mn)", "starting_structure": "a calculated one from the Alexandria database"}, "ground_state": {"method": "r²SCAN+U", "program": "dft", "energy_above_hull_meV_per_atom": 42, "magnetic_order": "ferromagnetic"}, "notes_on_the_results": {"notes": ["No barrier is given, since in the learned potential PET-OMat the atoms round the vacancy rearrange too far for it to be followed from site to site, which can be a sign that the crystal itself is unstable. That rests on structures that the potential relaxed and DFT didn't.", "The remaining notes are on the crystal's structure and ground state.", "The crystal lies 42 meV per atom above another structure of this formula, one from the Materials Project in space group P2_1/c.", "The gap depends on the magnetic order: on the k-points of the final runs in r²SCAN+U, an order with opposed spins at +3.0 meV per Mn has a gap about 0.4 eV wider than the given order's."]}, "run_times": {"this_property": ["The learned potential PET-OMat, relaxations and nudged elastic bands for a vacancy's hops, unfinished (67 atoms): 2.7 min on 16 vCPUs (AMD EPYC)."]}}